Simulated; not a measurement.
{"formula": "CaBi2GaO6", "space_group": "R3", "property": "relaxed structure and formation energy", "method": {"name": "r²SCAN", "program": "dft", "known_error": "On oxides and halides in our tests, it missed measured formation enthalpies by 0.07 eV per atom and volumes by 1% on average. Its competing phases and elements may have used any of our builds. Put on one zero, their energies agreed within 0.13 meV per atom in nine of ten, but about one magnetic run in fifty ended in another state."}, "notes": ["A learned potential took the relaxation's first steps, and DFT finished it. No distortion of lower symmetry was looked for, except any that an order of spins or orbitals brings, so the crystal may be unstable against one.", "The values with spin–orbit coupling rest on a further run, with no atom moved and the spins started along c. All the others leave it out. In our tests on four compounds of Pb, formation energies lay 0.12 eV per atom below measured enthalpies on average without the coupling, and 0.03 below with it.", "The hull is built from a list of measured and predicted phases of these elements, in the same method. Most of those were relaxed by a learned potential and then loosely by DFT, which in a few left the potential's cell as it was.", "Without spin–orbit coupling, which lowers free atoms of Tl, Pb, Bi and Po, the cohesive energy is too high.", "A label such as Bi1 counts that element's sites, in the structure's order.", "Our list of phases has no other structure of this formula, so none was compared.", "r²SCAN can choose the wrong magnetic order, or give one to a crystal that really has none."], "caution": "Some of these results are doubtful; see the notes after them.", "values": {"formation_energy_eV_per_atom": -1.758, "energy_above_hull_meV_per_atom": 100, "cohesive_energy_eV_per_atom": 4.41, "band_gap_eV": 0.35, "gap_is_direct": false, "least_direct_gap_eV": 0.75, "density_g_per_cm3": 7.54, "volume_Å3_per_atom": 13.74, "magnetic_order": "ferromagnetic", "kind_of_order_is_decided_in_this_method": false, "net_moment_μB_per_formula_unit": 1.0, "formation_energy_with_spin_orbit_eV_per_atom": -1.664, "band_gap_with_spin_orbit_eV": 0.33, "dimensions_of_bonding": 3, "is_polar": true, "nearest_neighbours_Å": {"Ga–O": 1.97, "Ca–O": 2.26, "Bi–O": 2.27}, "neighbours": {"Ca": "6 O (3 at 2.26 and 3 at 2.40 Å) [CaO₆ octahedron, angles 76 to 105°]", "Bi1": "6 O (3 at 2.27 and 3 at 2.28 Å)", "Bi2": "6 O (3 at 2.33 and 3 at 2.45 Å)", "Ga": "6 O (3 at 1.97 and 3 at 2.08 Å) [GaO₆ octahedron, angles 79 to 100°]", "O1": "1 Ga at 1.97 Å, 2 Bi at 2.27 and 2.45 Å and 1 Ca at 2.40 Å", "O2": "1 Ga at 2.08 Å, 1 Ca at 2.26 Å and 2 Bi at 2.28 and 2.33 Å"}, "shortest_distances_of_other_pairs_Å": {"Bi–Ga": 3.16, "Ca–Bi": 3.18}, "lowest_mixture_of_other_formulas": [{"formula": "CaBiO3", "space_group": "R3", "share_of_atoms": 0.5, "formation_energy_eV_per_atom": -2.016, "structure_is_from": "OQMD"}, {"formula": "Bi2Ga4O9", "space_group": "Pbam", "share_of_atoms": 0.375, "formation_energy_eV_per_atom": -1.841, "structure_is_from": "the Materials Project"}, {"formula": "Bi2O3", "space_group": "P2_1/c", "share_of_atoms": 0.125, "formation_energy_eV_per_atom": -1.284, "structure_is_from": "the Materials Project"}], "energy_above_that_mixture_meV_per_atom": 100}, "structure": {"cell": {"a": 5.67, "c": 14.802}, "sites": [["Ca", "3a", 0, 0, 0], ["Bi", "3a", 0, 0, 0.2146], ["Bi", "3a", 0, 0, 0.723], ["Ga", "3a", 0, 0, 0.5094], ["O", "9b", 0.0027, 0.4058, 0.7806], ["O", "9b", 0.0064, 0.7324, 0.6047]], "relaxed_in": "r²SCAN", "before_relaxation": {"source": "a calculated one from the Alexandria database", "space_group": "R3", "cell": {"a": 5.722, "c": 15.113}, "sites": [["Ca", "3a", 0, 0, 0], ["Bi", "3a", 0, 0, 0.2135], ["Bi", "3a", 0, 0, 0.7219], ["Ga", "3a", 0, 0, 0.5097], ["O", "9b", 0.0021, 0.3995, 0.7805], ["O", "9b", 0.005, 0.7296, 0.6044]]}}, "notes_on_the_results": {"notes": ["Through its 6 O, Ca shares a face with 1 Bi, edges with 3 Bi, and corners with 3 Bi and 6 Ga. Through its 6 O, Bi1 shares a face with 1 Ca, edges with 3 Ga, and corners with 3 Ca and 6 Bi (Bi–O–Bi 117 to 130°). Through its 6 O, Bi2 shares a face with 1 Ga, edges with 3 Ca, and corners with 6 Bi (Bi–O–Bi 117 to 130°) and 3 Ga. Through its 6 O, Ga shares a face with 1 Bi, edges with 3 Bi, and corners with 6 Ca and 3 Bi.", "The formation energy is relative to fcc Ca, rhombohedral Bi, α-Ga and O₂ molecules.", "The magnetic order is undecided, since the lowest states are too close to rank with confidence.", "The gap depends on the order: in r²SCAN and on the same k-points, another state, with opposed spins and no net moment, has a gap that is 0.12 eV wider.", "The band gap runs from the top of the valence bands at a point near k = (0.15, 0.32, 1.43) in the majority spin to the bottom of the conduction bands at the zone-boundary point k = (0, 0, 1.5) in the other. The least direct gap within one spin lies at a point near k = (0.07, 0.07, 1.49). Here k is in the reciprocal axes of the conventional cell.", "Spin–orbit coupling changes the gap by at most a third, and on average narrows the direct gaps by under a third of the least one, so the bands are taken not to be inverted by it.", "In r²SCAN, a gap as narrow as this crystal's is often half the real one, or less.", "By the formula's charges, its Bi has a partly filled s shell, so in the real crystal those ions may split into two valences, and have no moments. In our tests the lowest forms of BaBiO₃, SrBiO₃ and BiO₂ had two Bi sites and no moments."]}, "run_times": {"relaxation_and_ground_state": ["The learned potential PET-MAD, first guess at the structure, which DFT may not use (10 atoms): 14 s on 4 vCPUs (AMD EPYC).", "r²SCAN single point, 5 runs (10 atoms): from 9 s (5×5×5 k-mesh, light settings) to 17 s (200 k-points, spin-polarised, light settings) on 4 vCPUs (AMD EPYC), summing to 65 s.", "r²SCAN single point, 11 runs (spin-polarised): from 9 s (10 atoms, 5×5×5 k-mesh, light settings) to 26 s (20 atoms, 100 k-points, light settings) on 16 vCPUs (AMD EPYC), summing to 2.9 min.", "r²SCAN relaxation (10 atoms, 5×5×5 k-mesh, spin-polarised, 7 steps): 15 s on 16 vCPUs (AMD EPYC).", "r²SCAN single point with band energies, 3 runs (10 atoms, 392 k-points, spin-polarised): from 11 s (bands at 33 k-points) to 25 s (bands at 175 k-points) on 16 vCPUs (AMD EPYC), summing to 49 s.", "r²SCAN single point with band energies (10 atoms, 98 k-points, bands at 18 k-points, spin-polarised): 17 s on 4 vCPUs (AMD EPYC).", "r²SCAN+SOC single point with band energies, 2 runs (10 atoms, 98 k-points): 19 s (bands at 18 k-points) and 27 s (with a search for the band edges over many further k-points) on 16 vCPUs (AMD EPYC).", "Together these used 82 vCPU-minutes."]}}